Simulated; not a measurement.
{"formula": "ScRu", "space_group": "Imma", "property": "optical response and colour of a metal", "method": {"name": "r²SCAN", "program": "dft", "known_error": "In our tests on 21 metals, its reflectance near 633 nm missed the measured one by 4 percentage points in the median, but by 19 to 28 in copper, TiN and AuAl₂, and in an earlier test by 38 in VN."}, "notes": ["The spectrum is that of independent particles, without local fields or spin–orbit coupling. The free electrons' damping isn't calculated, but taken as 0.1 eV. The transitions between bands are smeared by 0.1 eV, and their lifetimes, which would smooth peaks and dips, are left out.", "A reflectance is a flat surface's at normal incidence, and the colour is that of its mirror reflection in daylight. They and ε are means over polarisations. The film is free-standing and has that mean ε, and the sunlight is AM1.5G. The sphere is far smaller than the wavelength, and a value for a range is a mean over photon energy. The dip is the lowest clear local minimum from 390 to 750 nm, and its place is only rough.", "The lowest plasmon is taken as the first energy at which ε₁ rises through zero with an ε₂ under 2, or under 5 if that zero is sharp. The strongest peak of energy loss can lie far higher. Over 8 eV ε₁ often grazes zero, so the plasmon can be many eV wide, and another zero could have counted. Its energy hasn't been tested against measurement."], "structure": {"cell": {"a": 3.183, "b": 4.356, "c": 9.577}, "sites": [["Sc", "4e", 0, 0.25, 0.1133], ["Ru", "4e", 0, 0.25, 0.6356]], "relaxed_in": "r²SCAN", "starting_structure": "a calculated one from the Alexandria database"}, "values": {"unscreened_plasma_energy_of_free_electrons_eV": 3.88, "least_unscreened_plasma_energy_over_polarisations_eV": 3.59, "polarisation_of_plasmon_and_onset": "along a", "lowest_plasmon_eV": 10.43, "interband_onset_eV": null, "reflectance_percent": {"450 nm": 52, "550 nm": 54, "633 nm": 55, "650 nm": 56}, "permittivity_at_633_nm": {"ε1": 2.4, "ε2": 24}, "dip_in_reflectance": {"wavelength_nm": 450, "reflectance_percent": 52}, "interband_ε2": {"0.5 eV": 44, "0.75 eV": 34, "1 eV": 36, "1.25 eV": 37, "1.5 eV": 34, "2 eV": 23, "3 eV": 21, "5 eV": 12}, "colour_CIELAB": {"L*": 78, "a*": -1, "b*": 1, "C*": 1}, "sunlight_absorbed_by_an_opaque_piece_percent": 42, "daylight_through_a_10_nm_film_percent": 19, "width_of_hyperbolic_range_eV": 0.0, "absorption_of_a_small_sphere_in_water_um2_per_um3": {"400 to 700 nm": 11, "700 to 1350 nm": 3.8}, "mean_interband_ε2_from_800_to_2500_nm": 36}, "ground_state": {"method": "r²SCAN", "program": "dft", "energy_above_hull_meV_per_atom": 97, "magnetic_order": "none"}, "notes_on_the_results": {"notes": ["The free electrons' plasma energy is 3.88 eV (4.1 along a, 3.6 along b and 3.9 along c). The plasmon is given for light polarised along a, where the crystal conducts best. That polarisation's ε₁ first rises through zero at 0.63 eV, but with an ε₂ of 32 that is too damped to count as a plasmon. The lowest zero that is sharp, or has little loss, is the plasmon at 10.43 eV.", "For light polarised along a, the ε₂ of the transitions between bands is already over 1 at 0.3 eV, the lowest energy that is looked at, so no onset is given. A clear window, in which it stays under 1 just above the plasmon, is looked for only where the plasmon lies under 5 eV.", "At 633 nm, by axis, ε is −2.6 + 29i along a, 9.5 + 25i along b and 0.30 + 17i along c. Depending on the polarisation, it reflects 61% along a, 53% along b and 51% along c, a contrast of 11 points by the unrounded values.", "The absorption of a small sphere of it in water has no strong, clear peak between 0.5 and 5 eV, but rises to 43 μm² per μm³ by 5 eV. The sphere's plasmon needs ε₁ near −3.5 and a small ε₂.", "From 0.64 eV to 2.14 eV, ε₁ is negative for one polarisation and positive for another, and that is the widest of several such stretches. But to count as hyperbolic it has to be larger in size than ε₂ in both, and no such range is 0.05 eV wide. Within that stretch it comes nearest at 1.48 eV, where ε is 7.1 + 44i along a, 12 + 32i along b and −7.0 + 28i along c.", "The remaining notes are on the crystal's structure and ground state.", "The crystal lies 97 meV per atom above another structure of this formula, a measured one (COD 1523180) in space group Pm-3m."]}, "run_times": {"this_property": ["r²SCAN single point with independent-particle optics (4 atoms, 960 k-points, 480-point k-mesh for the optics, 69 bands, k·p interpolation between the k-points): 60 s on 4 vCPUs (Intel Xeon)."]}}